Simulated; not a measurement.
{"formula": "CuAlCl4", "space_group": "P-42c", "property": "point defect", "of": {"defect": "O on Cl's site"}, "method": {"name": "r²SCAN supercell at one k-point, searched from several starting structures in PBEsol, corrected for its size, and set against HSE06's band edges", "program": "VASP 6.6.1, with our DFT code for the band edges and the permittivity, and pydefect 0.10.1 for the correction", "known_error": "Twenty-four acceptors' levels were 0.26 eV from measured ones on average, and mostly too deep; formation energies were 0.5 eV off for Schottky and Frenkel pairs, nearly all in halides, and a like calculation of neutral oxygen vacancies was 0.8 eV off."}, "notes": ["Charges from +1 to −1 were calculated, in a supercell of 48 atoms whose images lie 10.9 Å apart. There, at one mean-value k-point, away from Γ, VASP relaxed eleven defect structures with PBEsol, and then, with r²SCAN, the best at each charge that the defect held. A relaxation stops, often at its first step in the second functional, once it is predicted to gain under 4 meV more in the first or 8 meV in the second, and that gain is counted. One that runs out of steps may have up to 50 meV left. The size correction (after Kumagai and Oba) uses a static permittivity of 4.1 to 5.4 by axis.", "The remaining notes are on the crystal's structure and ground state.", "r²SCAN puts Cu's and Ag's filled d levels too high, so such a compound's gap is typically 1 to 2 eV too narrow, and can close."], "caution": "Some of these results are doubtful; see the notes after them.", "structure": {"cell": {"a": 5.432, "c": 10.016}, "sites": [["Cu", "2e", 0, 0, 0], ["Al", "2b", 0.5, 0, 0.25], ["Cl", "8n", 0.2329, 0.2711, 0.6278]], "relaxed_in": "r²SCAN", "starting_structure": "a calculated one from the Materials Project"}, "values": {"host_band_gap_eV": 4.49, "stable_charges": [1, 0, -1], "transition_levels": [{"charges": "+1/0", "above_valence_band_eV": 0.43, "below_conduction_band_eV": 4.06}, {"charges": "0/-1", "above_valence_band_eV": 1.82, "below_conduction_band_eV": 2.67}], "formation_energy_with_fermi_level_at_valence_band_top_eV": {"+1": 1.78, "0": 2.2, "-1": 4.03}, "formation_energy_with_fermi_level_in_mid_gap_eV": 1.78, "growth_for_these_energies": {"favours_the_defect": "most", "chemical_potentials_from_elements_at_0_K_eV": {"O": -3.13, "Cl": -1.2}, "in_equilibrium_with": ["Cl₂ gas at 1000 K and 1 bar", "solid Cu₃Cl₄ from OQMD", "solid Al₂O₃ from the Materials Project"]}, "unpaired_electrons": {"+1": 0, "0": 1, "-1": 0}, "capture_of_a_carrier": {"charge_before": 0, "captures": "electron", "zero_phonon_line_eV": 2.67, "relaxation_energy_eV": 0.58, "mean_phonon_energy_meV": 46, "huang_rhys_factor": null, "classical_barrier_to_nonradiative_capture_eV": 1.87, "emission_peak_if_radiative_eV": 2.09, "emission_width_at_300_K_eV": 0.46}}, "ground_state": {"method": "r²SCAN", "program": "our DFT code", "energy_above_hull_meV_per_atom": 0, "magnetic_order": "none"}, "notes_on_the_results": {"notes": ["Aligned by the mean electrostatic potential, HSE06's valence-band top lies 1.21 eV below r²SCAN's, and its conduction-band bottom 0.22 eV above r²SCAN's, whose gap is 3.06 eV with the supercell's settings. Unless it is said below, a deep level stays put while those edges move, so its depth changes by that edge's shift.", "At a charge of −1, it has 1 Al at 1.66 Å and 1 Cu at 1.78 Å, where Cl had 1 Al at 2.16 Å and 1 Cu at 2.33 Å, and one Cu atom has moved 1.3 Å off its site. At a charge of 0, with one unpaired electron and 68% of the atoms' spin on one Cu and one O, it has 1 Al at 1.68 Å and 1 Cu at 1.78 Å, where Cl had 1 Al at 2.16 Å and 1 Cu at 2.33 Å, and lies 0.5 Å off the site. At a charge of +1, it has 1 Al at 1.68 Å and 1 Cu at 1.80 Å, where Cl had 1 Al at 2.16 Å and 1 Cu at 2.33 Å, and lies 0.6 Å off the site.", "At a charge of 0 the defect can capture an electron from the conduction-band bottom, which frees 2.67 eV. The atoms then move, by 7.2 amu^½ Å in mass-weighted distance, and give 0.58 eV to phonons, so the emission peaks at 2.09 eV. Of that relaxation, 0.20 eV is the correction for the cell's size, mostly for the ions' polarisation beyond it. The motion and its forces are only those within the cell. By the forces that set off that motion, the phonons' mean energy is 46 meV, and so the Huang–Rhys factor is 13. That makes the band 0.39 eV wide at half its height in the cold, and 0.46 eV at 300 K. The two states' parabolas cross 1.9 eV up, which is the classical barrier to capture without light. Any error in HSE06's gap passes into these energies. Stiff modes rule the phonons' mean energy, and far softer ones the atoms' motion, so that Huang–Rhys factor can't be trusted. The electron is taken from its band's edge, though by this method it first traps itself in this crystal, by 0.64 eV, which would lower the zero-phonon line by as much. In our tests in GaN, this method's emission peaks were 0.15 to 0.9 eV too low.", "Cl₂ and O₂ are taken as no richer than at 1000 K and 1 bar, and all else is at 0 K. With the Fermi level less than 0.46 eV below the conduction-band bottom its energy is below zero, so it would form until it had pushed the Fermi level back.", "The level (+1/0) lies inside r²SCAN's own valence band, and would leave the gap if it moved with that edge to HSE06's. Only the nearest neighbours are listed, so longer bonds may be left out. HSE06 often makes so wide a gap too narrow, by a few tenths of an eV or, in the widest, by over 2 eV, so levels may lie further from one edge or both than is given, and one just inside the true gap may be missed. The edges' error also passes into the formation energies of charged states, and of those with a shallow or localised carrier."]}, "run_times": {"this_property": ["Our DFT code, r²SCAN single point (12 atoms, 36 k-points): 6 s on 4 vCPUs (Intel Xeon 6975P-C).", "Our DFT code, HSE06 single point with band energies (12 atoms, 18 k-points, bands at 1 k-point): 29 s on 16 vCPUs (AMD EPYC).", "Our DFT code, r²SCAN single point with band energies (12 atoms, 64 k-points, bands at 4 k-points): 13 s on 4 vCPUs (AMD EPYC).", "Our DFT code, r²SCAN DFPT Γ-point phonons, permittivity and Born charges with their ground state (12 atoms, 36 k-points, further k-points of its own for the field's response): 62 s on 4 vCPUs (Intel Xeon 6975P-C).", "pydefect, finite-size charge corrections, 11 runs: 2 to 4 s each on 4 vCPUs, summing to 26 s.", "Its runs, timed or not, include those on the perfect crystal, and any on an element, but not those behind its hull of competing phases."]}}